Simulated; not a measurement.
{"formula": "C14H12Ag2N8S2", "space_group": "Aea2", "property": "effective masses", "method": {"name": "r²SCAN+rVV10 without spin–orbit coupling or phonons, as the bare bands' conductivity masses, averaged over each edge's carriers at 300 K", "program": "The DFT code and BoltzTraP2 26.3.1"}, "notes": ["A carrier's mass is the harmonic mean over directions.", "The distance to the next band is the least at one k-point, among the states within 0.1 eV of the edge.", "Values are capped at 50 mₑ. A heavier mass is only rough, and the interpolation's noise can make it far too light.", "Coordinates of k are in the reciprocal axes of the conventional cell.", "The remaining notes are on the crystal's structure and ground state.", "r²SCAN+rVV10 puts Cu's and Ag's filled d levels too high, so such a compound's gap is typically 0.6 to 1.1 eV too narrow, and can close."], "caution": "Some of these results are doubtful; see the notes after them.", "values": {"electron_mass_mₑ": 4.2, "electron_masses_by_direction_mₑ": {"along a": 1.7, "along c": 8.2, "along b": 39}, "electron_density_of_states_mass_mₑ": 4.7, "effective_density_of_conduction_states_at_300_K_per_cm3": 2.5e+20, "conduction_bottom_at": "zone-boundary point k = (0, 1, 0)", "distance_to_the_next_conduction_band_eV": 0.07, "hole_mass_mₑ": 3.1, "hole_masses_by_direction_mₑ": {"along a": 1.8, "along c": 2.5, "along b": "over 50"}, "hole_density_of_states_mass_mₑ": 4.2, "effective_density_of_valence_states_at_300_K_per_cm3": 2.2e+20, "valence_top_at": "Γ", "distance_to_the_next_valence_band_eV": 0.13}, "structure": {"cell": {"a": 12.312, "b": 21.128, "c": 6.595}, "sites": [["Ag", "8b", 0.2194, 0.2375, -0.0183], ["C", "8b", 0.0303, 0.2167, 0.3424], ["C", "8b", 0.0992, 0.4238, 0.6109], ["C", "8b", 0.1241, 0.3623, 0.553], ["C", "8b", 0.1347, 0.496, 0.1491], ["C", "8b", 0.1598, 0.059, 0.7381], ["C", "8b", 0.1953, 0.3853, 0.078], ["C", "8b", 0.2208, 0.4485, 0.1238], ["N", "8b", 0.0396, 0.4782, 0.0889], ["N", "8b", 0.0504, 0.2548, 0.8632], ["N", "8b", 0.1759, 0.4669, 0.6461], ["N", "8b", 0.2277, 0.3428, 0.5415], ["H", "8b", 0.0153, 0.4383, 0.631], ["H", "8b", 0.0614, 0.3282, 0.5173], ["H", "8b", 0.1096, 0.0952, 0.6666], ["H", "8b", 0.1115, 0.3696, 0.0712], ["H", "8b", 0.1421, 0.059, 0.9008], ["H", "8b", 0.2457, 0.0695, 0.7204], ["S", "8b", 0.1403, 0.1741, 0.3028]], "relaxed_in": "r²SCAN+rVV10", "starting_structure": "a measured one from the Crystallography Open Database"}, "ground_state": {"method": "r²SCAN+rVV10", "program": "dft", "energy_above_hull_meV_per_atom": 279, "magnetic_order": "none"}, "notes_on_the_results": {"notes": ["The valence band comes within 0.02 eV of its top at the zone-boundary point k = (0, 1, 0) too.", "Holes, whose edge lies at Γ: 1.77 mₑ along a, 2.54 along c and over 1300 along b, with a harmonic mean of 3.13. Their band comes within 0.02 eV of that edge at the zone-boundary point k = (0, 1, 0), where the gap counts as direct. Their density-of-states mass, with all bands and valleys, is 4.25 mₑ. At the edge's own wavevector, the next band lies 0.49 eV lower. Among the states within 0.1 eV of the edge, that vertical distance falls to about 0.13 eV.", "A check of the slopes at some points suggests that the interpolation makes the holes about 10% too light.", "The remaining notes are on the crystal's structure and ground state.", "Its volume ends 8% smaller and its cell's c ends 6% shorter than in the measured structure from which it began."], "on_the_method": {"known_error": "We have no test on bands as narrow as its electrons' and holes', whose masses depend strongly on the functional, and whose real carriers often hop as small polarons."}}, "run_times": {"this_property": ["r²SCAN+rVV10 single point with band energies, 5 runs (76 atoms, 12 k-points): from 22 s (bands at 23 k-points) to 4.7 min (bands at 320 k-points) on 16 vCPUs (AMD EPYC), summing to 12 min.", "BoltzTraP2, band interpolation and Boltzmann transport (76 atoms, 6 bands, 198 irreducible k-points): 3 s on 4 vCPUs (AMD EPYC).", "Together these used 3.3 vCPU-hours."]}}